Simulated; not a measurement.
{"formula": "Be2Si2As3P", "space_group": "C2", "property": "point defect", "of": {"defect": "C on P's site"}, "method": {"name": "r²SCAN supercell at one k-point, searched from several starting structures in PBEsol, corrected for its size, and set against HSE06's band edges", "program": "VASP 6.6.1, with our DFT code for the band edges and the permittivity, and pydefect 0.10.1 for the correction", "known_error": "Twenty-four acceptors' levels were 0.26 eV from measured ones on average, and mostly too deep; formation energies were 0.5 eV off for Schottky and Frenkel pairs, nearly all in halides, and a like calculation of neutral oxygen vacancies was 0.8 eV off."}, "notes": ["Charges from +1 to −1 were calculated, in a supercell of 48 atoms whose images lie 9.9 Å apart. There, at one mean-value k-point, away from Γ, VASP relaxed ten defect structures with PBEsol, and then, with r²SCAN, the best at each charge that the defect held. A relaxation stops, often at its first step in the second functional, once it is predicted to gain under 4 meV more in the first or 8 meV in the second, and that gain is counted. One that runs out of steps may have up to 50 meV left. The size correction (after Kumagai and Oba) uses a static permittivity of 10.3 to 10.7 by axis.", "Only the nearest neighbours are listed, so longer bonds may be left out.", "The remaining notes are on the crystal's structure and ground state.", "The gap in r²SCAN is typically 20 to 30% too narrow, by our tests."], "caution": "Some of these results are doubtful; see the notes after them.", "structure": {"cell": {"a": 11.766, "b": 5.283, "c": 5.275, "beta": 116.52}, "sites": [["Be", "4c", 0.1219, 0, 0.8638], ["Si", "4c", 0.1232, 0.5138, 0.379], ["As", "2a", 0, 0.2419, 0], ["As", "4c", 0.25, 0.2577, 0.7682], ["P", "2b", 0, 0.7697, 0.5]], "relaxed_in": "r²SCAN", "starting_structure": "a calculated one from the Open Quantum Materials Database"}, "values": {"host_band_gap_eV": 1.6, "stable_charges": [0, -1], "transition_levels": [{"charges": "0/-1", "above_valence_band_eV": 0.05, "below_conduction_band_eV": 1.56, "kind": "shallow acceptor"}], "formation_energy_with_fermi_level_at_valence_band_top_eV": {"0": 2.21, "-1": 2.26}, "formation_energy_with_fermi_level_in_mid_gap_eV": 1.46, "growth_for_these_energies": {"favours_the_defect": "most", "chemical_potentials_from_elements_at_0_K_eV": {"C": -0.13, "P": -0.49}, "in_equilibrium_with": ["solid BeSiAs₂ from the Materials Project", "solid BeSiP₂ from the Materials Project", "solid BeAs₂ (structure by analogy)", "solid Be₂C from the Materials Project", "solid SiC from the Materials Project"]}}, "ground_state": {"method": "r²SCAN", "program": "our DFT code", "energy_above_hull_meV_per_atom": 4, "magnetic_order": "none"}, "notes_on_the_results": {"notes": ["Aligned by the mean electrostatic potential, HSE06's valence-band top lies 0.26 eV below r²SCAN's, and its conduction-band bottom 0.09 eV above r²SCAN's, whose gap is 1.25 eV with the supercell's settings. Unless it is said below, a deep level stays put while those edges move, so its depth changes by that edge's shift.", "The level (0/−1) is shallow: no deeper state of its hole was found by a search that began in PBEsol, and a hydrogen-like model with a calculated band mass of 0.37 free-electron masses binds it by roughly 0.047 eV.", "At a charge of −1, it has 2 Be at 1.86 Å and 2 Si at 1.87 Å, where P had 2 Be at 2.18 Å and 2 Si at 2.27 Å.", "These energies put the crystal 4 meV per atom above its competing phases of other formulas, which is within the functional's error, so it is taken as level with them, which narrows the chemical potentials' range or fixes them.", "With the Fermi level at the valence-band top, the formation energy is 7.54 eV at a charge of +1. By these runs that charge is never stable, and in a larger cell the defect may not keep it."]}, "run_times": {"this_property": ["Our DFT code, r²SCAN single point (8 atoms, 60 k-points): 9 s on 4 vCPUs (AMD EPYC).", "Our DFT code, HSE06 single point with band energies, 2 runs (8 atoms, 5×5×5 k-mesh, bands at 1 k-point): 63 to 67 s each on 16 vCPUs (AMD EPYC).", "Our DFT code, r²SCAN single point with band energies (8 atoms, 128 k-points, bands at 4 k-points): 13 s on 4 vCPUs (AMD EPYC).", "Our DFT code, r²SCAN DFPT Γ-point phonons, permittivity and Born charges with their ground state (8 atoms, 147 k-points, 9×9×9 k-mesh for the density and further k-points of its own for the field's response): 96 s on 16 vCPUs (AMD EPYC).", "pydefect, finite-size charge corrections, 9 runs: 2 to 4 s each on 4 vCPUs, summing to 22 s.", "Its runs, timed or not, include those on the perfect crystal, and any on an element, but not those behind its hull of competing phases."]}}